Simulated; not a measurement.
{"formula": "C9H13N3O5", "space_group": "P2_1", "property": "effective masses", "method": {"name": "r²SCAN+rVV10 without spin–orbit coupling or phonons, as the bare bands' conductivity masses, averaged over each edge's carriers at 300 K", "program": "The DFT code and BoltzTraP2 26.3.1"}, "notes": ["A carrier's mass is the harmonic mean over directions.", "The distance to the next band is the least at one k-point, among the states within 0.1 eV of the edge.", "A density-of-states mass gives the effective density of states at 300 K, and can lie under the conductivity mass where a band isn't parabolic.", "Values are capped at 50 mₑ. A heavier mass is only rough, and the interpolation's noise can make it far too light.", "The remaining notes are on the crystal's structure and ground state.", "In a crystal of molecules, the gap in r²SCAN+rVV10 was typically 35 to 45% narrower than by G₀W₀ in our tests."], "structure": {"cell": {"a": 6.385, "b": 8.266, "c": 9.231, "beta": 94.33}, "sites": [["C", "2a", 0.0357, 0, 0.2169], ["C", "2a", 0.0422, 0.9579, 0.3607], ["C", "2a", 0.1128, 0.3946, 0.5409], ["C", "2a", 0.1449, 0.9245, 0.65], ["C", "2a", 0.2309, 0.8631, 0.7975], ["C", "2a", 0.2913, 0.6514, 0.2051], ["C", "2a", 0.329, 0.9439, 0.5546], ["C", "2a", 0.4018, 0.9811, 0.8599], ["C", "2a", 0.4376, 0.5143, 0.2508], ["H", "2a", -0.0005, 0.9505, 0.9052], ["H", "2a", 0.0939, 0.4936, 0.8645], ["H", "2a", 0.0768, 0.0455, 0.6632], ["H", "2a", 0.1237, 0.7036, 0.0221], ["H", "2a", 0.2121, 0.4944, 0.5071], ["H", "2a", 0.215, 0.3042, 0.5961], ["H", "2a", 0.1893, 0.6756, 0.2931], ["H", "2a", 0.2818, 0.1169, 1.0038], ["H", "2a", 0.3004, 0.7431, 0.7846], ["H", "2a", 0.348, 0.4026, 0.2667], ["H", "2a", 0.3845, 0.7593, 0.1877], ["H", "2a", 0.4143, 0.8287, 0.5462], ["H", "2a", 0.4852, 0.9231, 0.9545], ["O", "2a", -0.0085, 0.8189, 0.5835], ["O", "2a", 0.0709, 0.8456, 0.8938], ["O", "2a", 0.1729, 0.6059, 0.076], ["O", "2a", 0.309, 0.1279, 0.9006], ["O", "2a", 0.4638, 0.0655, 0.611], ["N", "2a", 0.2284, 0.0551, 0.1885], ["N", "2a", 0.242, 0.9904, 0.4112], ["N", "2a", 0.3565, 0.0472, 0.3056]], "relaxed_in": "r²SCAN+rVV10", "starting_structure": "a measured one from the Crystallography Open Database"}, "values": {"electron_mass_mₑ": 15, "electron_masses_by_direction_mₑ": {"along b": 5.5, "along a": "over 50", "normal to the ab plane": "over 50"}, "electron_density_of_states_mass_mₑ": 12, "effective_density_of_conduction_states_at_300_K_per_cm3": 9.9e+20, "conduction_bottom_at": "Γ", "distance_to_the_next_conduction_band_eV": 0.0, "hole_mass_mₑ": 16, "hole_masses_by_direction_mₑ": {"along a": 8.9, "along b": 18, "normal to the ab plane": "over 50"}, "hole_density_of_states_mass_mₑ": 12, "effective_density_of_valence_states_at_300_K_per_cm3": 1.1e+21, "valence_top_at": "Γ", "distance_to_the_next_valence_band_eV": 0.0}, "ground_state": {"method": "r²SCAN+rVV10", "program": "dft", "energy_above_hull_meV_per_atom": 297, "magnetic_order": "none"}, "notes_on_the_results": {"notes": ["Electrons, whose edge lies at Γ: 5.50 mₑ along b, 51 along a and 350 normal to the ab plane, with a harmonic mean of 14.7. Their density-of-states mass, with all bands and valleys, is 11.6 mₑ. At the edge's own wavevector, the next band lies 0.23 eV higher. Among the states within 0.1 eV of the edge, that vertical distance falls to zero.", "Holes, whose edge lies at Γ: 8.89 mₑ along a, 18.4 along b and 52 normal to the ab plane, with a harmonic mean of 16.1. Their density-of-states mass, with all bands and valleys, is 12.2 mₑ. At the edge's own wavevector, the next band lies 0.12 eV lower. Among the states within 0.1 eV of the edge, that vertical distance falls to zero.", "The remaining notes are on the crystal's structure and ground state.", "Its volume ends 5% smaller than in the measured structure from which it began. The calculation leaves out thermal and zero-point expansion."], "on_the_method": {"known_error": "We have no test on crystals of molecules or on bands as narrow as its electrons' and holes', whose masses depend strongly on the functional, and whose real carriers often hop as small polarons."}}, "run_times": {"this_property": ["r²SCAN+rVV10 single point with band energies, 6 runs (60 atoms, 24 k-points): from 10 s (bands at 1 k-point) to 82 s (bands at 320 k-points) on 16 vCPUs, summing to 4.2 min.", "BoltzTraP2, band interpolation and Boltzmann transport (60 atoms, 7 bands, 312 irreducible k-points): 5 s on 4 vCPUs (AMD EPYC).", "Together these used 68 vCPU-minutes."]}}